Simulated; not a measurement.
{"formula": "LaCuF6", "space_group": "R-3m", "property": "orbital make-up of the electronic states", "method": {"name": "r²SCAN, with Löwdin's projections of the states", "program": "our DFT code", "known_error": "In our tests on 61 crystals, our DFT code and VASP agreed within 0.05 eV on a centre and 1 point on a share nine times in ten, but another choice of orbitals often changes a share by 10 to 60% of itself, and typically moves a centre by 0.1 eV, or by 0.3 for an early metal's d and 0.7 for a metal's p."}, "notes": ["Our DFT code projects the states on free atoms' orbitals, made orthogonal by Löwdin's method, and our own script averages over energy, so counts and shares are approximate.", "A shell's centre is the mean energy of the middle 80% of its filled states, over all its element's atoms, and its marks are the means around their 10% and 90% points. Its count includes its share of the bonds, so a formally empty shell has one too.", "What a shell has below the lowest energy that is counted, as in the 2s bands of N, O and F, is left out, so its count can be short.", "Energies are from the valence-band top, and states are counted down to −12 eV. A shell may have gaps between its marks, so its centre is a mean and needn't be a level. Weight in a distant band can pull a mark far out, and the centre too.", "The shares of the highest filled and the lowest empty state are means over any states that are degenerate with them. Those within 0.3 eV can differ, since a flatter band nearby can outweigh that state.", "The rest of the states lies in shells that aren't named, such as most elements' outer s, or in no orbital, as between the atoms. Most metals' empty p shells aren't projected on, so their neighbours' counts and shares take in part of that weight.", "The d shell of La is wide enough to take in part of the neighbours' states, so its weight in the filled states can be too high.", "The f shell of La is empty in the free atom, so its count is mixed in from other states, and its weight in the filled states depends much on the projection.", "The remaining notes are on the crystal's structure and ground state.", "r²SCAN can choose the wrong magnetic order, or give one to a crystal that really has none."], "caution": "The crystal's structure or ground state is in some doubt; see the notes after the results.", "structure": {"cell": {"a": 7.012, "c": 6.741}, "sites": [["La", "3a", 0, 0, 0], ["Cu", "3b", 0, 0, 0.5], ["F", "18h", 0.1198, 0.8802, 0.6751]], "relaxed_in": "r²SCAN", "starting_structure": "a calculated one from the Alexandria database"}, "values": {"filled_shells": {"La 5d": {"electrons_per_atom": 0.8, "centre_eV": -2.76, "lower_mark_eV": -4.7, "upper_mark_eV": -1.3}, "La 4f": {"electrons_per_atom": 0.2, "centre_eV": -2.05, "lower_mark_eV": -4.1, "upper_mark_eV": -0.8}, "Cu 3d": {"electrons_per_atom": 8.7, "centre_eV": -3.14, "lower_mark_eV": -5.4, "upper_mark_eV": -0.6}, "F 2p": {"electrons_per_atom": 5.6, "centre_eV": -2.04, "lower_mark_eV": -4.2, "upper_mark_eV": -0.5}}, "shares_within_0.3_eV_of_the_valence_band_top_percent": {"F 2p": 75, "Cu 3d": 22, "La 5d": 1, "the rest": 2}, "shares_within_0.3_eV_of_the_conduction_band_bottom_percent": {"Cu 3d": 56, "F 2p": 39, "La 5d": 1, "La 4f": 1, "the rest": 3}, "shares_of_the_highest_filled_state_percent": {"F 2p": 72, "Cu 3d": 25, "La 4f": 1, "the rest": 2}, "shares_of_the_lowest_empty_state_percent": {"Cu 3d": 58, "F 2p": 37, "La 5d": 1, "the rest": 4}}, "ground_state": {"method": "r²SCAN", "program": "our DFT code", "energy_above_hull_meV_per_atom": 33, "magnetic_order": "antiferromagnetic"}, "notes_on_the_results": {"notes": ["The remaining notes are on the crystal's structure and ground state.", "The crystal's relaxation began in space group C2/m with 8 atoms in the primitive cell, and ended within 0.03 Å of the higher symmetry of space group R-3m.", "Without a U, the gap in r²SCAN of a compound with moments on an open d shell can be several times too narrow."]}, "run_times": {"this_property": ["Our DFT code, r²SCAN single point with density of states (32 atoms, 5×5×5 k-mesh, 10×10×10 k-mesh for the density of states, spin-polarised): 2.0 min on 16 vCPUs (AMD EPYC)."]}}